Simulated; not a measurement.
{"formula": "K2Zn(H2P2O7)2·2H2O", "space_group": "P-1", "property": "point defect", "of": {"defect": "interstitial O"}, "method": {"name": "r²SCAN supercell at one k-point, searched from several starting structures in PBEsol, corrected for its size, and set against HSE06's band edges", "program": "VASP 6.6.1, with our DFT code for the band edges and the permittivity, and pydefect 0.10.1 for the correction"}, "notes": ["Charges from +2 to −2 were calculated, in a supercell of 93 atoms whose images lie 9.6 Å apart. There, at one mean-value k-point, away from Γ, VASP relaxed 16 defect structures with PBEsol, and then, with r²SCAN, the best at each charge that the defect held. A relaxation stops, often at its first step in the second functional, once it is predicted to gain under 4 meV more in the first or 8 meV in the second, and that gain is counted. One that runs out of steps may have up to 50 meV left. The size correction (after Kumagai and Oba) uses a static permittivity of 5.1 to 6.6 by axis.", "The remaining notes are on the crystal's structure and ground state.", "The gap in r²SCAN is typically 20 to 30% too narrow, by our tests."], "caution": "Some of these results are doubtful; see the notes after them.", "values": {"host_band_gap_eV": 7.13, "stable_charges": [2, 1, 0, -1, -2], "transition_levels": [{"charges": "+2/+1", "above_valence_band_eV": 0.9, "below_conduction_band_eV": 6.23}, {"charges": "+1/0", "above_valence_band_eV": 1.88, "below_conduction_band_eV": 5.25}, {"charges": "0/-1", "above_valence_band_eV": 2.89, "below_conduction_band_eV": 4.24}, {"charges": "-1/-2", "above_valence_band_eV": 3.32, "below_conduction_band_eV": 3.81}], "formation_energy_with_fermi_level_at_valence_band_top_eV": {"+2": 0.45, "+1": 1.35, "0": 3.23, "-1": 6.13, "-2": 9.45}, "formation_energy_with_fermi_level_in_mid_gap_eV": 2.31, "growth_for_these_energies": {"favours_the_defect": "most", "chemical_potentials_from_elements_at_0_K_eV": {"O": -1.1}, "in_equilibrium_with": ["O₂ gas at 1000 K and 1 bar"]}, "opposite_growth": {"chemical_potentials_from_elements_at_0_K_eV": {"O": -1.86}, "in_equilibrium_with": ["H₂ gas at 1000 K and 1 bar", "solid K(H₃PO₄)(H₂PO₄) from the Materials Project", "solid KZn₂(HPO₄)(PO₄) from the Materials Project", "solid Zn₂P₂O₇ from the Materials Project", "solid KH₂PO₄ from the Materials Project"], "adds_to_formation_energy_eV": 0.76}, "unpaired_electrons": {"+2": 0, "+1": 1, "0": 0, "-1": 1, "-2": 0}, "capture_of_a_carrier": {"charge_before": -1, "captures": "electron", "zero_phonon_line_eV": 3.81, "relaxation_energy_eV": 2.49, "mean_phonon_energy_meV": 96, "huang_rhys_factor": null, "classical_barrier_to_nonradiative_capture_eV": 0.18, "emission_peak_if_radiative_eV": 1.33, "emission_width_at_300_K_eV": 1.18}}, "structure": {"cell": {"a": 6.835, "b": 7.364, "c": 7.549, "alpha": 80.39, "beta": 72.46, "gamma": 82.96}, "sites": [["K", "2i", 0.3898, 0.7611, 0.2008], ["Zn", "1a", 0, 0, 0], ["H", "2i", 0.113, 0.3133, 0.7837], ["H", "2i", 0.1278, 0.1747, 0.642], ["H", "2i", 0.2508, 0.4529, 0.0315], ["H", "2i", 0.4477, 0.2259, 0.4266], ["P", "2i", 0.179, 0.2232, 0.2539], ["P", "2i", 0.2502, 0.6873, 0.7409], ["O", "2i", 0.0487, 0.2084, 0.7657], ["O", "2i", 0.0626, 0.7345, 0.6484], ["O", "2i", 0.2079, 0.1046, 0.1027], ["O", "2i", 0.2432, 0.8242, 0.8697], ["O", "2i", 0.2417, 0.488, 0.8317], ["O", "2i", 0.2661, 0.1433, 0.413], ["O", "2i", 0.2671, 0.4153, 0.1639], ["O", "2i", 0.4343, 0.7099, 0.5591]], "relaxed_in": "r²SCAN", "starting_structure": "a measured one from the Crystallography Open Database"}, "ground_state": {"method": "r²SCAN", "program": "our DFT code", "energy_above_hull_meV_per_atom": 0, "magnetic_order": "none"}, "notes_on_the_results": {"notes": ["Aligned by the mean electrostatic potential, HSE06's valence-band top lies 0.93 eV below r²SCAN's, and its conduction-band bottom 0.36 eV above r²SCAN's, whose gap is 5.84 eV with the supercell's settings. Unless it is said below, a deep level stays put while those edges move, so its depth changes by that edge's shift.", "At a charge of −2, it has 1 P at 1.48 Å, and one O atom has moved 1.3 Å away from it. At a charge of −1, with one unpaired electron and 87% of the atoms' spin on two O, it has 1 P at 1.54 Å, and one O atom has moved 1.1 Å away from it. At a charge of 0, it has 1 O at 1.50 Å and 1 P at 1.57 Å, and one O atom has moved 1.0 Å away from it. At a charge of +1, with one unpaired electron and 71% of the atoms' spin on one O, it has 1 O at 1.35 Å, and one H atom has moved 0.9 Å off its site. At a charge of +2, it has 2 O at 1.42 to 1.49 Å, and one H atom has moved 0.9 Å off its site.", "From its element at 0 K, whatever else that would form, it costs 1.10 eV less.", "At a charge of −1 the defect can capture an electron from the conduction-band bottom, which frees 3.81 eV. The atoms then move, by 4.9 amu^½ Å in mass-weighted distance, and give 2.49 eV to phonons, so the emission peaks at 1.33 eV. Of that relaxation, 0.50 eV is the correction for the cell's size, mostly for the ions' polarisation beyond it. The motion and its forces are only those within the cell. By the forces that set off that motion, the phonons' mean energy is 96 meV, and so the Huang–Rhys factor is 26. That makes the band 1.15 eV wide at half its height in the cold, and 1.18 eV at 300 K. The two states' parabolas cross 0.18 eV up, which is the classical barrier to capture without light. Any error in HSE06's gap passes into these energies. Stiff modes rule the phonons' mean energy, and far softer ones the atoms' motion, so that Huang–Rhys factor can't be trusted. The electron is taken from its band's edge, though by this method it first traps itself in this crystal, by 0.42 eV, which would lower the zero-phonon line by as much. In our tests in GaN, this method's emission peaks were 0.15 to 0.9 eV too low.", "H₂ and O₂ are taken as no richer than at 1000 K and 1 bar, and all else is at 0 K. With the Fermi level less than 2.41 eV below the conduction-band bottom its energy is below zero, so it would form until it had pushed the Fermi level back.", "The level (+2/+1) lies inside r²SCAN's own valence band, and would leave the gap if it moved with that edge to HSE06's. By this method, the last hole at a charge of +2 is bound hardly more deeply, if at all, than one that traps itself in the perfect crystal, which gains 1.34 eV with its self-interaction avoided. So it may belong or pass to the host, and that charge may not be stable. Each charge's spin was chosen at a k-point that splits degenerate levels, and in PBEsol unless another came close there, so a higher one may be the true one. Only its likeliest places were calculated, so a lower one may have been missed. Only the nearest neighbours are listed, so longer bonds may be left out. HSE06 often makes so wide a gap too narrow, by a few tenths of an eV or, in the widest, by over 2 eV, so levels may lie further from one edge or both than is given, and one just inside the true gap may be missed. The edges' error also passes into the formation energies of charged states, and of those with a shallow or localised carrier."], "on_the_method": {"known_error": "This sort of defect wasn't checked systematically, but donors' levels deeper than 0.1 eV were 0.4 eV from measured ones on average, and anion vacancies' 0.6 eV; formation energies were 0.5 eV off for Schottky and Frenkel pairs, nearly all in halides, and a like calculation of neutral oxygen vacancies was 0.8 eV off."}}, "run_times": {"this_property": ["Our DFT code, r²SCAN single point (31 atoms, 36 k-points): 9 s on 16 vCPUs (AMD EPYC).", "Our DFT code, HSE06 single point with band energies (31 atoms, 3×3×3 k-mesh, bands at 1 k-point): 2.9 min on 16 vCPUs (AMD EPYC).", "Our DFT code, r²SCAN single point with band energies (31 atoms, 60 k-points, bands at 4 k-points): 11 s on 16 vCPUs (AMD EPYC).", "Our DFT code, r²SCAN DFPT Γ-point phonons, permittivity and Born charges with their ground state (31 atoms, 36 k-points, further k-points of its own for the field's response): 97 s on 16 vCPUs (AMD EPYC).", "pydefect, finite-size charge corrections, 19 runs: 2 to 4 s each on 4 vCPUs, summing to 53 s.", "Its runs, timed or not, include those on the perfect crystal, and any on an element, but not those behind its hull of competing phases."]}}